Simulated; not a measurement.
{"formula": "Na6PdAu2", "space_group": "R-3m", "property": "orbital make-up of the electronic states", "method": {"name": "r²SCAN, with Löwdin's projections of the states", "program": "our DFT code", "known_error": "In our tests on 61 crystals, our DFT code and VASP agreed within 0.05 eV on a centre and 1 point on a share nine times in ten, but another choice of orbitals often changes a share by 10 to 60% of itself, and typically moves a centre by 0.1 eV, or by 0.3 for an early metal's d and 0.7 for a metal's p."}, "notes": ["Our DFT code projects the states on free atoms' orbitals, made orthogonal by Löwdin's method, and our own script averages over energy, so counts and shares are approximate.", "A shell's centre is the mean energy of the middle 80% of its filled states, over all its element's atoms, and its marks are the means around their 10% and 90% points. Its count includes its share of the bonds, so a formally empty shell has one too.", "Energies are from the Fermi level, and states are counted down to −12 eV. A shell may have gaps between its marks, so its centre is a mean and needn't be a level. Weight in a distant band can pull a mark far out, and the centre too.", "Densities of states are of both spins, and are converged to about 5%, except beside narrow peaks and in dips. Those at the Fermi level are averaged over about 0.1 eV, so beside a steep edge they take in its tail.", "These states are calculated without spin–orbit coupling, which would split Au 5d."], "caution": "Some of these results are doubtful; see the notes after them.", "values": {"filled_shells": {"Pd 4d": {"electrons_per_atom": 9.7, "centre_eV": -2.01, "lower_mark_eV": -3.3, "upper_mark_eV": -1.7}, "Au 5d": {"electrons_per_atom": 9.9, "centre_eV": -4.24, "lower_mark_eV": -4.5, "upper_mark_eV": -3.8}}, "states_at_the_fermi_level_per_eV_per_atom": 0.33, "mean_states_per_eV_per_atom_in_ranges_from_the_fermi_level": {"−1.5 to 0 eV": 0.27, "−0.3 to 0 eV": 0.3, "0 to 0.3 eV": 0.34, "0 to 1.5 eV": 0.34}, "shares_at_the_fermi_level_percent": {"Pd 4d": 9, "Au 5d": 3, "the rest": 89}, "states_at_the_fermi_level_per_eV_per_atom_of_its_element": {"Pd 4d": 0.26, "Au 5d": 0.041}}, "structure": {"cell": {"a": 4.987, "c": 29.912}, "sites": [["Na", "6c", 0, 0, 0.1913], ["Na", "6c", 0, 0, 0.3037], ["Na", "6c", 0, 0, 0.4157], ["Pd", "3a", 0, 0, 0], ["Au", "6c", 0, 0, 0.0894]], "relaxed_in": "r²SCAN", "starting_structure": "a calculated one from the Alexandria database"}, "ground_state": {"method": "r²SCAN", "program": "our DFT code", "energy_above_hull_meV_per_atom": 20, "magnetic_order": "none"}, "notes_on_the_results": {"notes": ["Within 1.5 eV of the Fermi level the density of states, per eV and atom and averaged over about 0.1 eV, is highest (0.46) at the upper end of that range. Within 1.5 eV of the Fermi level it is lowest (0.16) at the lower end of that range.", "The rest of the states lies in shells that aren't named, such as most elements' outer s, or in no orbital, as between the atoms. At the Fermi level it is so large that the named shells are a poor description. Most metals' empty p shells aren't projected on, so their neighbours' counts and shares take in part of that weight."]}, "run_times": {"this_property": ["Our DFT code, r²SCAN single point with density of states (9 atoms, 8×8×8 k-mesh, 15×15×15 k-mesh for the density of states): 34 s on 16 vCPUs (Intel Xeon)."]}}